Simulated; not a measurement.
{"formula": "Mn3Rh", "space_group": "Pm-3m", "property": "magnetic ground state among collinear orders", "method": {"name": "r²SCAN", "program": "dft", "known_error": "On metals of V to Ni other than oxides and halides in our tests, it told rightly whether a magnet has a net moment or is an antiferromagnet in 82 of 96, made strong magnets' net moments 14% too large on average, and gave moments to 13 of 22 that have no magnetic order."}, "notes": ["The moments are spins alone, and a site's is that within a sphere whose radius is about 0.4 of its atom's shortest bond.", "Moments that are too large can reverse the polarisation's sign, as they do in iron.", "In our tests r²SCAN made most magnetic metals' net moments too large, a few by over half. A weak moment can be several times too large, and even a large one may not be real.", "r²SCAN's large moments on Mn made several metals' volumes over 5% too large in our tests."], "caution": "Some of these results are doubtful; see the notes after them.", "values": {"magnetic_order": "ferrimagnetic", "kind_of_order_is_decided_in_this_method": true, "net_moment_μB_per_formula_unit": 3.87, "magnetisation_T": 0.8, "site_moments_μB": {"Mn": [3.75, -3.86], "Rh": 0.25}, "spin_polarisation_at_fermi_level_percent": -53, "list_of_orders": [{"order": "the ground state's order (spins opposed in 2/3 of the Mn–Mn pairs at 2.78 Å and none at 3.93 Å)", "energy_meV_per_magnetic_atom": -291}, {"order": "spins opposed in 2/3 of the Mn–Mn pairs at 2.78 Å and 1/3 at 3.93 Å", "energy_meV_per_magnetic_atom": -222}, {"order": "spins opposed in 1/3 of the Mn–Mn pairs at 2.78 Å and 1/3 at 3.93 Å", "energy_meV_per_magnetic_atom": -209}, {"order": "spins opposed in half of the Mn–Mn pairs at 2.78 Å and all at 3.93 Å", "energy_meV_per_magnetic_atom": -122}, {"order": "parallel spins", "energy_meV_per_magnetic_atom": 0}]}, "structure": {"cell": {"a": 3.83}, "sites": [["Mn", "3c", 0, 0.5, 0.5], ["Rh", "1a", 0, 0, 0]], "relaxed_in": "r²SCAN", "starting_structure": "a measured one from the Crystallography Open Database"}, "ground_state": {"method": "r²SCAN", "program": "dft", "energy_above_hull_meV_per_atom": 0}, "notes_on_the_results": {"notes": ["By their coarse meshes of k-points, the list's energies can be several meV off.", "The polarisation is averaged over about 0.1 eV, and is negative since it favours the minority spin.", "Spins are opposed in 2/3 of the Mn–Mn pairs at 2.71 Å and in none at 3.83 Å.", "This is the lowest state found from six collinear starts. The list's distances and energies, per Mn, are from rougher runs with fewer k-points, on the structure relaxed from parallel spins. With the two compared states relaxed and with the full k-points, this state lies 336 meV per Mn below parallel spins.", "By our own fit to the orders' energies, the couplings compete. So a non-collinear order, which this search leaves out, is likely to be lower.", "In its magnetic order, a distortion strains the crystal by up to 2.4%, which is averaged out in the structure that is given."]}}